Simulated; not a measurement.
{"formula": "Sr2CuIrO6", "space_group": "I4/m", "property": "altermagnetism and spin splitting", "method": {"name": "r²SCAN+U (U = 3 eV on Cu)", "program": "dft", "known_error": "Its classing of a given order agreed with a second analysis for all 137 antiferromagnets in our tests, so it is as sure as the calculated order and structure."}, "notes": ["These values belong to the calculated collinear order, which may well not be the real one, and another order would have others.", "In the calculated order, spins are opposed in half of the Cu–Ir pairs at 3.80 Å and in half at 4.26 Å. The real crystal's pattern can be another.", "The values leave out spin–orbit coupling.", "The remaining notes are on the crystal's structure and ground state.", "The magnetic orders were compared without spin–orbit coupling, which is strong on Ir, and can change which is lowest.", "r²SCAN+U can choose the wrong magnetic order, or give one to a crystal that really has none.", "Where Cu is beyond divalent, the gap and the moments can be false: r²SCAN with a U gave both to LaCuO₃, whose films are paramagnetic metals (Wang et al., arXiv:2504.07369, 2025)."], "caution": "The crystal's structure or ground state is in some doubt; see the notes after the results.", "structure": {"cell": {"a": 5.373, "c": 8.52}, "sites": [["Sr", "4d", 0, 0.5, 0.25], ["Cu", "2a", 0, 0, 0], ["Ir", "2b", 0, 0, 0.5], ["O", "4e", 0, 0, 0.2731], ["O", "8h", 0.1978, 0.3065, 0]], "relaxed_in": "r²SCAN+U (U = 3 eV on Cu)", "starting_structure": "a calculated one, made by putting other elements into a structure from the Materials Project or the Crystallography Open Database and relaxing it with the learned potential PET-OMat"}, "values": {"is_altermagnet": false, "largest_spin_moment_within_a_sphere_μB": 1.11}, "ground_state": {"method": "r²SCAN+U", "program": "dft", "energy_above_hull_meV_per_atom": 0, "magnetic_order": "antiferromagnetic"}, "notes_on_the_results": {"notes": ["It isn't an altermagnet, since a translation takes one spin's atoms to the other's, which makes the two spins' bands the same at every k-point. None of the orders that were searched is one.", "The remaining notes are on the crystal's structure and ground state.", "In its magnetic order, a distortion shifts atoms by up to 0.03 Å, which is averaged out in the structure that is given.", "The crystal has moments on Ir, which has no U, and in our tests on such compounds the gap in r²SCAN+U was typically a third of HSE06's."]}}